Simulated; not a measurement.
{"fragment": "CHC(O)CFO", "formula": "C3HO2F", "face": "Cu(111)", "about": "Part of a network of reactions for the thermal atomic layer deposition of Cu on itself. The slab was cut from the crystal at rev-vdW-DF2's lattice (a = 3.608 Å), and is 6.2 Å thick, with its lowest 50% of atoms held. In rev-vdW-DF2's tests of this slab with Cl, CO and an adatom, a finer k-mesh than the energies' moved an energy of adsorption by up to 0.02 eV (1.4%), a wider cell (where the site was the same) by 0.03 eV (2.2%), and more held layers by 0.04 eV (3.0%), where the percentages are of those energies' mean size.", "method": "Plane-wave PAW DFT. rev-vdW-DF2 made the structures and vibrations, from starts that learned potentials proposed, and r²SCAN+rVV10, optB88-vdW and RPBE are single points on those structures. optB88-vdW is close kin to rev-vdW-DF2, so their agreement shows little, and RPBE has no dispersion, so it binds large fragments too weakly. A star marks what is adsorbed. Each fragment is alone in its cell on a clean face, where a film that grows is crowded and rough. Energies are electronic, with no zero-point energy unless they say so. The slab is Cu64, with its lowest 32 atoms held, in a cell of 0.90 nm² by 22.5 Å, with a dipole correction. Its k-mesh is 2×2 shifted for structures and 4×4 shifted for energies, which are extrapolated from a Gaussian smearing of 0.2 eV. Each energy had a search for lower electronic states. rev-vdW-DF2's also tested for a magnet, and the other methods have spin only where it found one. Free molecules and solids were relaxed in rev-vdW-DF2 too, in cells and meshes of their own, and each method has one cutoff for them and the slab. Atoms count as bonded within 1.22 times the sum of their covalent radii plus 0.1 Å, and hollows of different stacking aren't told apart. Wavenumbers are with the slab held still, so by the reduced mass the stretch of a bond to one of its atoms is too low, by up to about half where that atom is much the lighter.", "search": "The learned potential PET-MAD relaxed 112 starts, which were made by docking it at random sites. It then tried 96 changes to the lowest. Another learned potential relaxed 144 more starts. DFT relaxed 5 of the proposed structures.", "known_errors": ["Against 9 binding energies of H, O and small molecules on Ru, Rh and Ir, derived from measurements, the mean absolute error was 0.33 eV (29% of the mean size) in rev-vdW-DF2, 0.49 (43%) in r²SCAN+rVV10, 0.33 (29%) in optB88-vdW and 0.29 (25%) in RPBE. In rev-vdW-DF2, all of them were too strong. RPBE's error is mostly that of NH₃ and two alkanes, which it binds too weakly or not at all. In rev-vdW-DF2, 7 differences between them of over 0.2 eV (0.61 on average) were 25% off, and 100% had the right sign. So rev-vdW-DF2 missed our pass mark (0.2 eV and 25%, with differences under 50% off and 85% right in sign). Trends between faces are barely tested. No measured case had a halogen, a precursor or a large ligand, or was on Mo or a compound.", "A random 75 early fragments were searched again, about three times as hard and from another seed. In rev-vdW-DF2 that found a state over 0.1 eV lower (3% of a mean formation energy) in 6 of them, by at most 0.8 eV. The larger ones among them had had about 50 to 65 starts on PET-MAD, where later ones have 112."], "formation_energy_eV": {"reaction": "3 CH4(g) + 2 H2O(g) + HF(g) → CHC(O)CFO* + 8 H2(g)", "rev-vdW-DF2": 5.66, "r²SCAN+rVV10": 5.97, "optB88-vdW": 5.49, "RPBE": 6.96, "range": "1.47 eV, 24% of their mean size (0.48 eV without RPBE)", "signs": "agree"}, "in_rev-vdW-DF2": {"bonded": "C to 3 Cu; O to 1 Cu", "bonds_to_the_slab_Å": {"C1–Cu(s)": [2.03, 2.04, 2.29], "O4–Cu(s)": [1.97]}, "own_bonds_Å": {"C1–H2": 1.1, "C1–C3": 1.41, "C3–O4": 1.28, "C3–C5": 1.52, "C5–O6": 1.19, "C5–F7": 1.35}, "bader_charge_e": -0.85, "bader_charges_e": {"C1": -0.45, "H2": 0.06, "C3": 0.76, "O4": -1.09, "C5": 1.57, "O6": -1.1, "F7": -0.61}, "work_function_eV": {"clean": 5.02, "with_it": 5.91}, "d_band_centre_of_the_bonded_atoms_when_clean_eV": -2.44, "largest_move_of_a_slab_atom_Å": 0.09, "wavenumbers_cm-1": "18 30 58 112 136 193 251 371 444 519 556 658 747 784 797 1062 1114 1277 1386 1786 2937", "poses_and_their_eV_above_it_on_the_structures_mesh": [["C to 3 Cu; O to 1 Cu", 0.0], ["C to 2 Cu; C to 1 Cu; O to 2 Cu", 0.04], ["C to 2 Cu; C to 1 Cu; O to 2 Cu", 0.07]], "structure_Å": "C1 0.00 0.00 1.53; H2 -0.80 0.46 2.14; C3 0.97 -0.60 2.37; O4 2.04 -1.21 2.02; C5 0.71 -0.51 3.87; O6 -0.23 -0.01 4.41; F7 1.70 -1.10 4.58; Cu(s) -0.29 -1.36 0.04; Cu(s) -1.51 0.87 0.03; Cu(s) 1.03 0.93 0.04; Cu(s) 2.36 -1.37 0.08"}, "run_times": ["a search for a fragment's poses with the learned potential PET-MAD (71 atoms): 942 s on 16 vCPUs (Intel Xeon).", "relaxations with a learned potential, and not DFT (71 atoms): 22 s on one shared H100.", "rev-vdW-DF2 relaxation of a slab, 6 runs (64 to 71 atoms): 33 to 304 s each on 16 vCPUs (AMD EPYC, Intel Xeon).", "rev-vdW-DF2 single point on a slab, with a search for lower electronic states, 4 runs (64 to 71 atoms): 61 to 1,099 s each on 16 vCPUs (AMD EPYC, Intel Xeon).", "r²SCAN+rVV10 single point on a slab, with a search for lower electronic states, 2 runs (64 to 71 atoms): 149 to 156 s each on 16 vCPUs (AMD EPYC).", "optB88-vdW single point on a slab, with a search for lower electronic states, 2 runs (64 to 71 atoms): 51 to 137 s each on 16 vCPUs (AMD EPYC, Intel Xeon).", "RPBE single point on a slab, with a search for lower electronic states, 2 runs (64 to 71 atoms): 42 to 135 s each on 16 vCPUs (AMD EPYC, Intel Xeon).", "rev-vdW-DF2 force constants of an adsorbate by finite differences in the DFT code, 2 runs (71 atoms): 336 to 421 s each on 16 vCPUs (AMD EPYC, Intel Xeon)."]}